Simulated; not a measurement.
{"material": "amorphous Al₀.₇Ta₀.₃O₁.₈ on SiGe₃", "family": "amorphous insulators on silicon, germanium and other cubic channels", "design": {"channel": "SiGe3", "host": "Al", "guest": "Ta", "share": 0.3, "nitrogen": 0}, "what": "one periodic stack of amorphous Al₀.₇Ta₀.₃O₁.₈ and SiGe₃(001), with two interfaces", "formula": "Al35Ta15Ge64O106Si24", "method": "A stack is periodic, with two abrupt interfaces on SiGe₃(001), and has no native oxide, interlayer, hydrogen or fixed charge. The insulator has just enough extra anions to take the electrons of the faces' cut bonds. The channel is an unstrained, ordered cell of eight atoms, and not a random alloy. The insulator was melted and quenched between the faces by the learned potential PET-MAD, with every mass set to 25 u, under restraints that keep the channel whole, its back bonds free of anions, the anions apart and the film unpolarised. Then r²SCAN relaxed it for up to about eight steps at one k-point, with the channel's inner planes held, and lined up the two sides by the potentials at their atoms. The insulator's edges are medians over 6 cells of the glass alone, which PET-MAD quenched and r²SCAN relaxed. They are from PBE0 with 1/ε∞ of exact exchange, in one snapshot of PET-MAD's zero-point and 300 K vibrations. The channel's edges are HSE06's at r²SCAN's lattice, with the valence edge raised as spin–orbit coupling raises r²SCAN's. The code is our DFT code, but for the channel's lattice and spin–orbit shift and the glass's ε∞, which are VASP's.", "check_against_measurements": {"summary": "This method failed its check, against internal photoemission from one group on 12 channels and photoemission from seven groups on silicon. Between channels, a change in the insulator's conduction edge over the channel's valence edge was 0.68 eV off (root mean square), where 0.5 was allowed and predicting no change gives 0.70. A change of insulator was 0.69 eV off for electrons, against 0.64, and 0.87 for holes, against 0.92. Without silica, both were about twice as far off as predicting no change. Against internal photoemission, the conduction edges of insulators other than silica lay 0.5 eV too low on silicon, on average, and 0.5 eV too high on germanium. Barriers for holes were 0.7 eV too high on average, and Al₂O₃'s and HfO₂'s on silicon 0.9 to 2.3 eV too high. Nine of the alloy channels weren't compared, SiGe among them. The channel's gap, which the barrier for electrons subtracts, is unchecked, as are the density, the permittivity and the bonds.", "properties": {}}, "caveats": ["The potential feels no long-range field, and it sets where the ions near the interface end up, and so the interface's dipole. Melting eight pairs again in r²SCAN moved their mean barriers by up to 0.7 eV, and the standard errors leave that out.", "A stack has a gap if r²SCAN gives it over 0.3 eV at its one k-point. The others are averaged in, and the mean is unsound if they are the majority.", "By our own rule, a cell is partly crystallised if its cations' strongest Bragg peak is over half a perfect crystal's. Glassy ones have 0.15 to 0.4 of it, and some lie between.", "The hybrid's gaps of these glasses can miss those of real films by about 2 eV either way. Silica's is 9.9 eV against a measured 8.9 (Afanas'ev and Stesmans, 2000)."], "this_stack": {"electron_barrier_ev": 1.749, "hole_barrier_ev": 4.077, "r2scan_gap_at_one_k_point_ev": 0.586}, "mean_of_all_stacks": {"electron_barrier_ev": 2.256, "hole_barrier_ev": 3.57, "percent_with_a_gap": 90.0}, "partly_crystallised": false, "strongest_bragg_peak_of_the_cations": 0.198, "mean_atom_of_the_channel_faces": {"bonds_to_insulator_anions": 1.938, "bonds_to_insulator_cations": 0.0, "bonds_along_the_face": 0.0, "share_with_under_four_bonds": 0.062}, "largest_force_left_ev_angstrom": 0.101, "quench_ps": 13.8, "structure_from_learned_potential": {"lattice_angstrom": [[11.229, 0.0, 0.0], [0.0, 11.229, 0.0], [0.0, 0.0, 33.011]], "sites_fractional": [["Ge", 0.9924, 0.0072, 0.4178], ["Ge", 0.286, 0.2329, 0.4289], ["Ge", 0.0322, 0.5111, 0.429], ["Ge", 0.2318, 0.7426, 0.427], ["Ge", 0.5228, 0.0128, 0.416], ["Ge", 0.7261, 0.2276, 0.4224], ["Ge", 0.482, 0.4715, 0.4268], ["Ge", 0.7842, 0.7936, 0.4222], ["Ge", 0.3811, 0.1207, 0.3755], ["Ge", 0.3714, 0.6223, 0.3856], ["Ge", 0.8664, 0.1283, 0.3771], ["Ge", 0.8801, 0.6226, 0.3864], ["Si", 0.1378, 0.3617, 0.3881], ["Si", 0.1279, 0.8791, 0.3812], ["Si", 0.6262, 0.3768, 0.3816], ["Si", 0.6368, 0.8764, 0.3774], ["Si", 0.2487, 0.9974, 0.3392], ["Si", 0.2476, 0.4941, 0.343], ["Si", 0.7501, 0.0007, 0.3367], ["Si", 0.7519, 0.5021, 0.3425], ["Ge", 0.0046, 0.2555, 0.3419], ["Ge", 0.0024, 0.7496, 0.3413], ["Ge", 0.5045, 0.2561, 0.3384], ["Ge", 0.5008, 0.7473, 0.342], ["Ge", 0.1264, 0.1236, 0.2976], ["Ge", 0.3736, 0.3764, 0.2976], ["Ge", 0.1264, 0.6236, 0.2976], ["Ge", 0.3736, 0.8764, 0.2976], ["Ge", 0.6264, 0.1236, 0.2976], ["Ge", 0.8736, 0.3764, 0.2976], ["Ge", 0.6264, 0.6236, 0.2976], ["Ge", 0.8736, 0.8764, 0.2976], ["Ge", 0.0014, 0.9986, 0.2542], ["Ge", 0.2486, 0.2514, 0.2542], ["Ge", 0.0014, 0.4986, 0.2542], ["Ge", 0.2486, 0.7514, 0.2542], ["Ge", 0.5014, 0.9986, 0.2542], ["Ge", 0.7486, 0.2514, 0.2542], ["Ge", 0.5014, 0.4986, 0.2542], ["Ge", 0.7486, 0.7514, 0.2542], ["Ge", 0.3736, 0.1236, 0.2117], ["Ge", 0.3736, 0.6236, 0.2117], ["Ge", 0.8736, 0.1236, 0.2117], ["Ge", 0.8736, 0.6236, 0.2117], ["Si", 0.1264, 0.3764, 0.2117], ["Si", 0.1264, 0.8764, 0.2117], ["Si", 0.6264, 0.3764, 0.2117], ["Si", 0.6264, 0.8764, 0.2117], ["Si", 0.2486, 0.9986, 0.1701], ["Si", 0.2486, 0.4986, 0.1701], ["Si", 0.7486, 0.9986, 0.1701], ["Si", 0.7486, 0.4986, 0.1701], ["Ge", 0.0014, 0.2514, 0.1701], ["Ge", 0.0014, 0.7514, 0.1701], ["Ge", 0.5014, 0.2514, 0.1701], ["Ge", 0.5014, 0.7514, 0.1701], ["Ge", 0.1264, 0.1236, 0.1276], ["Ge", 0.3736, 0.3764, 0.1276], ["Ge", 0.1264, 0.6236, 0.1276], ["Ge", 0.3736, 0.8764, 0.1276], ["Ge", 0.6264, 0.1236, 0.1276], ["Ge", 0.8736, 0.3764, 0.1276], ["Ge", 0.6264, 0.6236, 0.1276], ["Ge", 0.8736, 0.8764, 0.1276], ["Ge", 0.0023, 0.0016, 0.0825], ["Ge", 0.2499, 0.2474, 0.0832], ["Ge", 0.9981, 0.5051, 0.082], ["Ge", 0.2489, 0.747, 0.0834], ["Ge", 0.501, 0.0009, 0.0855], ["Ge", 0.7516, 0.2485, 0.0848], ["Ge", 0.5028, 0.5014, 0.0837], ["Ge", 0.7493, 0.7472, 0.0816], ["Ge", 0.3803, 0.119, 0.041], ["Ge", 0.373, 0.6208, 0.0397], ["Ge", 0.8746, 0.1294, 0.0399], ["Ge", 0.8714, 0.6223, 0.0338], ["Si", 0.1264, 0.3777, 0.0431], ["Si", 0.1308, 0.8746, 0.0416], ["Si", 0.6343, 0.3782, 0.0445], ["Si", 0.6227, 0.882, 0.0434], ["Si", 0.2708, 0.9771, 0.0024], ["Si", 0.2722, 0.4673, 0.0022], ["Si", 0.7612, 0.986, 0.0028], ["Si", 0.7646, 0.4669, 0.9966], ["Ge", 0.9865, 0.2762, 0.9984], ["Ge", 0.9805, 0.7867, 0.9947], ["Ge", 0.4983, 0.2677, 0.0022], ["Ge", 0.4834, 0.7738, 0.0004], ["O", 0.874, 0.2298, 0.6709], ["O", 0.1602, 0.6097, 0.6297], ["O", 0.7266, 0.6452, 0.6022], ["O", 0.9105, 0.1114, 0.5173], ["Al", 0.7899, 0.2023, 0.5146], ["Al", 0.3644, 0.9534, 0.8301], ["Ta", 0.001, 0.0477, 0.8609], ["O", 0.0515, 0.2468, 0.9522], ["Al", 0.7287, 0.0219, 0.9069], ["O", 0.1204, 0.2088, 0.708], ["O", 0.2173, 0.4275, 0.6903], ["O", 0.1265, 0.0793, 0.893], ["O", 0.2898, 0.2528, 0.7612], ["O", 0.7857, 0.6759, 0.9313], ["O", 0.9889, 0.4953, 0.6669], ["O", 0.1591, 0.8016, 0.5914], ["O", 0.6207, 0.778, 0.8147], ["O", 0.2543, 0.4996, 0.7721], ["O", 0.1913, 0.054, 0.9728], ["O", 0.5076, 0.5395, 0.6571], ["O", 0.7164, 0.0242, 0.9592], ["O", 0.1339, 0.6261, 0.4418], ["Al", 0.0843, 0.7564, 0.6339], ["Al", 0.7123, 0.379, 0.8337], ["O", 0.3788, 0.2023, 0.6855], ["O", 0.4761, 0.3953, 0.7365], ["Al", 0.055, 0.1, 0.5037], ["O", 0.9841, 0.8764, 0.8493], ["O", 0.7832, 0.6254, 0.7806], ["Al", 0.5955, 0.3789, 0.9199], ["O", 0.9234, 0.7384, 0.6294], ["O", 0.983, 0.1049, 0.6078], ["Ta", 0.3424, 0.4224, 0.9165], ["O", 0.3953, 0.8671, 0.6238], ["O", 0.3942, 0.1023, 0.8425], ["O", 0.6761, 0.4933, 0.9583], ["O", 0.6909, 0.3197, 0.7096], ["O", 0.5299, 0.9554, 0.6948], ["O", 0.0553, 0.115, 0.4491], ["Ta", 0.099, 0.8145, 0.8043], ["O", 0.369, 0.3512, 0.6106], ["Al", 0.5726, 0.4401, 0.6932], ["O", 0.2272, 0.7008, 0.8318], ["Al", 0.5262, 0.5128, 0.7697], ["O", 0.7805, 0.58, 0.5209], ["O", 0.1097, 0.3495, 0.613], ["O", 0.7795, 0.2786, 0.4673], ["O", 0.7938, 0.9403, 0.6452], ["O", 0.0389, 0.6546, 0.8888], ["O", 0.4889, 0.5064, 0.9257], ["O", 0.286, 0.996, 0.7145], ["Al", 0.7344, 0.6592, 0.7326], ["O", 0.7316, 0.8757, 0.8863], ["O", 0.8758, 0.2083, 0.7534], ["Al", 0.7341, 0.2884, 0.6512], ["O", 0.553, 0.2544, 0.952], ["O", 0.6064, 0.6615, 0.8775], ["O", 0.6314, 0.7849, 0.7356], ["Al", 0.6392, 0.0962, 0.5839], ["O", 0.6191, 0.5503, 0.7295], ["O", 0.5212, 0.1411, 0.7477], ["O", 0.0216, 0.6638, 0.7979], ["O", 0.8645, 0.4145, 0.8163], ["O", 0.2711, 0.7578, 0.9139], ["O", 0.9786, 0.8205, 0.9418], ["Ta", 0.7419, 0.8138, 0.6044], ["Al", 0.244, 0.8341, 0.713], ["O", 0.3799, 0.7702, 0.7027], ["O", 0.8295, 0.6392, 0.8524], ["Al", 0.9422, 0.2915, 0.7948], ["O", 0.264, 0.5094, 0.8787], ["O", 0.4497, 0.8698, 0.8683], ["O", 0.4422, 0.6454, 0.78], ["Al", 0.8077, 0.7337, 0.5098], ["Al", 0.4382, 0.0046, 0.7343], ["O", 0.211, 0.9341, 0.8234], ["O", 0.1058, 0.8236, 0.6839], ["O", 0.2943, 0.1332, 0.47], ["Ta", 0.4619, 0.488, 0.6062], ["O", 0.6158, 0.9324, 0.588], ["Ta", 0.0062, 0.5686, 0.5266], ["Al", 0.2372, 0.1249, 0.6853], ["Al", 0.1312, 0.4653, 0.648], ["O", 0.2329, 0.4998, 0.9563], ["O", 0.3846, 0.9629, 0.5411], ["O", 0.8958, 0.8959, 0.4392], ["O", 0.3816, 0.3568, 0.4415], ["O", 0.6875, 0.2553, 0.8005], ["O", 0.9593, 0.031, 0.6902], ["O", 0.7273, 0.0449, 0.7254], ["Al", 0.8707, 0.0865, 0.6434], ["O", 0.3773, 0.3708, 0.9895], ["O", 0.0384, 0.374, 0.765], ["O", 0.9647, 0.7145, 0.5072], ["Al", 0.2272, 0.6659, 0.5829], ["Al", 0.5977, 0.8162, 0.8664], ["O", 0.4881, 0.1136, 0.6042], ["O", 0.1368, 0.1879, 0.5415], ["O", 0.6636, 0.1442, 0.5368], ["Al", 0.6844, 0.636, 0.8293], ["Ta", 0.45, 0.1496, 0.8927], ["O", 0.468, 0.3248, 0.8849], ["O", 0.9936, 0.1716, 0.8232], ["Al", 0.2838, 0.6432, 0.7867], ["O", 0.7896, 0.6086, 0.6867], ["O", 0.8601, 0.8832, 0.0066], ["Ta", 0.6987, 0.1985, 0.7482], ["O", 0.1602, 0.5857, 0.5425], ["Al", 0.9031, 0.574, 0.8101], ["O", 0.0335, 0.9037, 0.7616], ["Al", 0.5216, 0.7829, 0.7739], ["Ta", 0.8679, 0.5722, 0.6407], ["Ta", 0.3066, 0.9676, 0.492], ["O", 0.7954, 0.8246, 0.5525], ["O", 0.5843, 0.4579, 0.5685], ["O", 0.438, 0.917, 0.78], ["O", 0.3732, 0.6088, 0.5845], ["O", 0.2161, 0.7616, 0.7594], ["Ta", 0.1173, 0.1924, 0.5965], ["O", 0.72, 0.7577, 0.4681], ["Ta", 0.1892, 0.3749, 0.7428], ["Al", 0.4711, 0.8251, 0.6655], ["O", 0.6193, 0.1194, 0.4374], ["Al", 0.4412, 0.2311, 0.6359], ["O", 0.2317, 0.1223, 0.6318], ["O", 0.7728, 0.4259, 0.6258], ["O", 0.9296, 0.5318, 0.5784], ["O", 0.6265, 0.7936, 0.6548], ["Al", 0.9682, 0.1788, 0.7094], ["O", 0.6062, 0.0977, 0.8869], ["O", 0.3869, 0.0221, 0.923], ["O", 0.3642, 0.8764, 0.9813], ["Al", 0.38, 0.861, 0.9211], ["O", 0.5302, 0.7502, 0.9487], ["O", 0.7065, 0.3755, 0.8846], ["O", 0.8693, 0.0753, 0.891], ["O", 0.8415, 0.817, 0.7151], ["Al", 0.4198, 0.2533, 0.7345], ["O", 0.869, 0.3763, 0.9834], ["O", 0.2763, 0.8045, 0.4729], ["Al", 0.4508, 0.9608, 0.5886], ["Al", 0.6252, 0.6269, 0.9294], ["O", 0.7324, 0.1525, 0.6225], ["O", 0.5698, 0.32, 0.651], ["Ta", 0.8982, 0.7423, 0.8976], ["O", 0.6152, 0.4935, 0.8136], ["O", 0.0003, 0.4677, 0.4803], ["Al", 0.1701, 0.1612, 0.9358], ["Ta", 0.7542, 0.4759, 0.5642], ["O", 0.1471, 0.9739, 0.506], ["O", 0.4433, 0.9476, 0.4543], ["Al", 0.9821, 0.8897, 0.7121], ["Al", 0.1983, 0.6577, 0.8833], ["O", 0.8074, 0.3378, 0.5444], ["Ta", 0.7021, 0.8998, 0.6959], ["O", 0.2903, 0.2518, 0.9192]]}, "structure_after_r2scan": {"lattice_angstrom": [[11.229, 0.0, 0.0], [0.0, 11.229, 0.0], [0.0, 0.0, 33.011]], "sites_fractional": [["Ge", 0.9858, 0.0029, 0.4198], ["Ge", 0.2854, 0.2341, 0.43], ["Ge", 0.0297, 0.5127, 0.4285], ["Ge", 0.2355, 0.7361, 0.4261], ["Ge", 0.5198, 0.0108, 0.4174], ["Ge", 0.7203, 0.2313, 0.4229], ["Ge", 0.487, 0.4691, 0.4451], ["Ge", 0.7776, 0.7896, 0.4222], ["Ge", 0.3794, 0.1208, 0.3764], ["Ge", 0.3859, 0.6084, 0.3875], ["Ge", 0.8654, 0.1303, 0.3773], ["Ge", 0.8765, 0.6212, 0.3863], ["Si", 0.1363, 0.3627, 0.3887], ["Si", 0.1269, 0.878, 0.3816], ["Si", 0.6137, 0.3865, 0.3838], ["Si", 0.632, 0.8751, 0.3777], ["Si", 0.2476, 0.9972, 0.3394], ["Si", 0.2504, 0.4959, 0.3441], ["Si", 0.7486, 0.0002, 0.3378], ["Si", 0.7481, 0.4986, 0.3427], ["Ge", 0.0052, 0.2556, 0.3417], ["Ge", 0.0011, 0.749, 0.3418], ["Ge", 0.5052, 0.2567, 0.3397], ["Ge", 0.4974, 0.7447, 0.3419], ["Ge", 0.1264, 0.1236, 0.2976], ["Ge", 0.3736, 0.3764, 0.2976], ["Ge", 0.1264, 0.6236, 0.2976], ["Ge", 0.3736, 0.8764, 0.2976], ["Ge", 0.6264, 0.1236, 0.2976], ["Ge", 0.8736, 0.3764, 0.2976], ["Ge", 0.6264, 0.6236, 0.2976], ["Ge", 0.8736, 0.8764, 0.2976], ["Ge", 0.0014, 0.9986, 0.2542], ["Ge", 0.2486, 0.2514, 0.2542], ["Ge", 0.0014, 0.4986, 0.2542], ["Ge", 0.2486, 0.7514, 0.2542], ["Ge", 0.5014, 0.9986, 0.2542], ["Ge", 0.7486, 0.2514, 0.2542], ["Ge", 0.5014, 0.4986, 0.2542], ["Ge", 0.7486, 0.7514, 0.2542], ["Ge", 0.3736, 0.1236, 0.2117], ["Ge", 0.3736, 0.6236, 0.2117], ["Ge", 0.8736, 0.1236, 0.2117], ["Ge", 0.8736, 0.6236, 0.2117], ["Si", 0.1264, 0.3764, 0.2117], ["Si", 0.1264, 0.8764, 0.2117], ["Si", 0.6264, 0.3764, 0.2117], ["Si", 0.6264, 0.8764, 0.2117], ["Si", 0.2486, 0.9986, 0.1701], ["Si", 0.2486, 0.4986, 0.1701], ["Si", 0.7486, 0.9986, 0.1701], ["Si", 0.7486, 0.4986, 0.1701], ["Ge", 0.0014, 0.2514, 0.1701], ["Ge", 0.0014, 0.7514, 0.1701], ["Ge", 0.5014, 0.2514, 0.1701], ["Ge", 0.5014, 0.7514, 0.1701], ["Ge", 0.1264, 0.1236, 0.1276], ["Ge", 0.3736, 0.3764, 0.1276], ["Ge", 0.1264, 0.6236, 0.1276], ["Ge", 0.3736, 0.8764, 0.1276], ["Ge", 0.6264, 0.1236, 0.1276], ["Ge", 0.8736, 0.3764, 0.1276], ["Ge", 0.6264, 0.6236, 0.1276], ["Ge", 0.8736, 0.8764, 0.1276], ["Ge", 0.9993, 0.0027, 0.0831], ["Ge", 0.2484, 0.2486, 0.0838], ["Ge", 0.996, 0.5063, 0.0827], ["Ge", 0.2479, 0.7479, 0.084], ["Ge", 0.4994, 0.0017, 0.0856], ["Ge", 0.7501, 0.2499, 0.0856], ["Ge", 0.5011, 0.5019, 0.0846], ["Ge", 0.7467, 0.7502, 0.0815], ["Ge", 0.3752, 0.1185, 0.0412], ["Ge", 0.3717, 0.6205, 0.0401], ["Ge", 0.8717, 0.1317, 0.0402], ["Ge", 0.8659, 0.6215, 0.0342], ["Si", 0.1233, 0.3785, 0.0437], ["Si", 0.1261, 0.8739, 0.0426], ["Si", 0.63, 0.3771, 0.0454], ["Si", 0.6214, 0.8859, 0.0421], ["Si", 0.2634, 0.9768, 0.0036], ["Si", 0.2706, 0.4674, 0.0037], ["Si", 0.7634, 0.9881, 0.002], ["Si", 0.7578, 0.4666, 0.998], ["Ge", 0.9815, 0.2798, 0.9999], ["Ge", 0.9758, 0.7844, 0.9967], ["Ge", 0.4942, 0.2662, 0.004], ["Ge", 0.4783, 0.7756, 0.0019], ["O", 0.8545, 0.2243, 0.6735], ["O", 0.1407, 0.6063, 0.6315], ["O", 0.7081, 0.6434, 0.6037], ["O", 0.9007, 0.1074, 0.5222], ["Al", 0.7792, 0.196, 0.516], ["Al", 0.3431, 0.9491, 0.8332], ["Ta", 0.0124, 0.0397, 0.8568], ["O", 0.0447, 0.2479, 0.9535], ["Al", 0.7333, 0.0194, 0.9043], ["O", 0.1031, 0.2039, 0.7093], ["O", 0.2009, 0.4252, 0.6912], ["O", 0.1207, 0.0822, 0.8939], ["O", 0.2725, 0.2522, 0.7627], ["O", 0.7712, 0.6747, 0.932], ["O", 0.971, 0.4897, 0.6687], ["O", 0.1418, 0.8007, 0.5945], ["O", 0.6092, 0.7764, 0.8157], ["O", 0.2352, 0.4988, 0.7735], ["O", 0.187, 0.0503, 0.9722], ["O", 0.491, 0.536, 0.6583], ["O", 0.7327, 0.0233, 0.9568], ["O", 0.1299, 0.6279, 0.4417], ["Al", 0.0664, 0.7534, 0.6363], ["Al", 0.6974, 0.3747, 0.8351], ["O", 0.3619, 0.1997, 0.6872], ["O", 0.4596, 0.3934, 0.7384], ["Al", 0.0438, 0.092, 0.5064], ["O", 0.9731, 0.8624, 0.851], ["O", 0.7693, 0.6215, 0.7817], ["Al", 0.588, 0.3757, 0.9217], ["O", 0.9066, 0.7336, 0.6316], ["O", 0.9674, 0.0988, 0.611], ["Ta", 0.3344, 0.4188, 0.9179], ["O", 0.3797, 0.8658, 0.6251], ["O", 0.3818, 0.0955, 0.8465], ["O", 0.6665, 0.492, 0.96], ["O", 0.6749, 0.3187, 0.7124], ["O", 0.5101, 0.9496, 0.6974], ["O", 0.0394, 0.1107, 0.4525], ["Ta", 0.0798, 0.8032, 0.8064], ["O", 0.3532, 0.348, 0.6127], ["Al", 0.5562, 0.4392, 0.6949], ["O", 0.2133, 0.6998, 0.8337], ["Al", 0.5118, 0.5102, 0.7715], ["O", 0.7661, 0.5777, 0.5221], ["O", 0.092, 0.343, 0.6154], ["O", 0.7761, 0.2724, 0.4689], ["O", 0.7772, 0.9355, 0.6471], ["O", 0.0286, 0.6483, 0.8907], ["O", 0.4815, 0.5044, 0.9262], ["O", 0.2686, 0.9924, 0.7167], ["Al", 0.7198, 0.658, 0.7337], ["O", 0.7227, 0.8711, 0.8861], ["O", 0.8589, 0.2027, 0.7556], ["Al", 0.7175, 0.2847, 0.6524], ["O", 0.5476, 0.2499, 0.9535], ["O", 0.5946, 0.6602, 0.8781], ["O", 0.613, 0.7817, 0.7373], ["Al", 0.6238, 0.0933, 0.5847], ["O", 0.6026, 0.5494, 0.7311], ["O", 0.5026, 0.1381, 0.7498], ["O", 0.0085, 0.6525, 0.7987], ["O", 0.85, 0.4065, 0.8173], ["O", 0.2611, 0.7568, 0.9154], ["O", 0.9669, 0.8128, 0.9434], ["Ta", 0.7248, 0.811, 0.6056], ["Al", 0.2265, 0.8305, 0.7145], ["O", 0.3591, 0.7634, 0.7028], ["O", 0.8181, 0.6323, 0.8535], ["Al", 0.9313, 0.2861, 0.7956], ["O", 0.2543, 0.5065, 0.8804], ["O", 0.4359, 0.8642, 0.8691], ["O", 0.4278, 0.6429, 0.7823], ["Al", 0.7926, 0.7321, 0.5104], ["Al", 0.42, 0.0017, 0.7369], ["O", 0.1841, 0.9389, 0.8275], ["O", 0.0867, 0.8186, 0.6867], ["O", 0.2821, 0.1285, 0.47], ["Ta", 0.4438, 0.4858, 0.6074], ["O", 0.5998, 0.9301, 0.5895], ["Ta", 0.9873, 0.566, 0.5269], ["Al", 0.2208, 0.1211, 0.6869], ["Al", 0.1127, 0.4612, 0.6491], ["O", 0.2294, 0.4999, 0.958], ["O", 0.3739, 0.9624, 0.5422], ["O", 0.8868, 0.8934, 0.4398], ["O", 0.3792, 0.3503, 0.4468], ["O", 0.6678, 0.251, 0.8024], ["O", 0.9394, 0.0256, 0.6931], ["O", 0.7073, 0.042, 0.7266], ["Al", 0.8526, 0.0818, 0.6455], ["O", 0.3748, 0.3709, 0.9903], ["O", 0.0194, 0.3729, 0.7643], ["O", 0.9491, 0.713, 0.5082], ["Al", 0.2075, 0.6647, 0.5847], ["Al", 0.5859, 0.8147, 0.8673], ["O", 0.4736, 0.1117, 0.6059], ["O", 0.1261, 0.1801, 0.5442], ["O", 0.6513, 0.1403, 0.5378], ["Al", 0.6726, 0.6337, 0.8304], ["Ta", 0.4484, 0.1433, 0.8953], ["O", 0.4621, 0.3198, 0.8869], ["O", 0.9989, 0.1687, 0.8211], ["Al", 0.27, 0.6411, 0.7883], ["O", 0.7724, 0.6029, 0.688], ["O", 0.8602, 0.8848, 0.0093], ["Ta", 0.682, 0.1963, 0.7501], ["O", 0.1395, 0.5849, 0.5447], ["Al", 0.8877, 0.5654, 0.8108], ["O", 0.0119, 0.8943, 0.7644], ["Al", 0.5058, 0.781, 0.7765], ["Ta", 0.8516, 0.5674, 0.6421], ["Ta", 0.2988, 0.9657, 0.4922], ["O", 0.779, 0.821, 0.5539], ["O", 0.568, 0.4563, 0.5705], ["O", 0.4176, 0.913, 0.7826], ["O", 0.3533, 0.6068, 0.5866], ["O", 0.2027, 0.7614, 0.7618], ["Ta", 0.1011, 0.1859, 0.5987], ["O", 0.7094, 0.7556, 0.4679], ["Ta", 0.1724, 0.3736, 0.7437], ["Al", 0.4525, 0.8208, 0.6668], ["O", 0.6177, 0.1191, 0.4369], ["Al", 0.4261, 0.2285, 0.6377], ["O", 0.2157, 0.1157, 0.6337], ["O", 0.7563, 0.4215, 0.6269], ["O", 0.9107, 0.5284, 0.58], ["O", 0.6083, 0.7912, 0.6563], ["Al", 0.9509, 0.1739, 0.7114], ["O", 0.6054, 0.0953, 0.887], ["O", 0.3946, 0.0147, 0.9266], ["O", 0.3542, 0.872, 0.984], ["Al", 0.3775, 0.8521, 0.9241], ["O", 0.5149, 0.7518, 0.9483], ["O", 0.6976, 0.3752, 0.886], ["O", 0.872, 0.0635, 0.8837], ["O", 0.8212, 0.8103, 0.7174], ["Al", 0.4031, 0.2514, 0.7361], ["O", 0.8628, 0.3777, 0.9842], ["O", 0.2723, 0.8042, 0.4719], ["Al", 0.4344, 0.9597, 0.59], ["Al", 0.6119, 0.6238, 0.9298], ["O", 0.7161, 0.1487, 0.6238], ["O", 0.5543, 0.3155, 0.6537], ["Ta", 0.8872, 0.7376, 0.8987], ["O", 0.6017, 0.491, 0.8152], ["O", 0.9909, 0.4703, 0.4798], ["Al", 0.1614, 0.1615, 0.9373], ["Ta", 0.738, 0.472, 0.5651], ["O", 0.1391, 0.9683, 0.5072], ["O", 0.4435, 0.951, 0.4576], ["Al", 0.9621, 0.8838, 0.7146], ["Al", 0.1877, 0.6545, 0.8858], ["O", 0.7905, 0.3342, 0.5455], ["Ta", 0.6826, 0.8965, 0.6978], ["O", 0.285, 0.2482, 0.9217]]}, "definitions": "The barrier for holes is the channel's valence edge less the insulator's, and that for electrons is the insulator's conduction edge less the channel's. By our own rule, the glass's valence edge passes over one filled level for every 20 anions, which in oxides usually puts it 0.2 to 0.7 eV under the highest, and with nitrogen can put it further. Its conduction edge passes over up to as many empty levels that are spread over fewer than ten atoms.", "run_times": ["r²SCAN and HSE06 on the channel's crystal in our DFT code (8 atoms): 227 s on 16 vCPUs (AMD EPYC).", "melt, quench and vibrations of the glass with PET-MAD, 6 runs (112 atoms): 2,034 to 2,178 s each on 4 vCPUs (AMD EPYC).", "r²SCAN relaxation of the glass in our DFT code, 6 runs (112 atoms): 104 to 454 s each on 16 vCPUs (AMD EPYC, Intel Xeon).", "levels of the glass in our DFT code, once with HSE06 and twice with dielectric-dependent PBE0, 6 runs (112 atoms): 170 to 621 s each on 16 vCPUs (AMD EPYC, Intel Xeon).", "melt and quench of the insulator on the channel with PET-MAD, 10 runs (244 atoms): 523 to 1,383 s each on 16 vCPUs (Intel Xeon).", "r²SCAN relaxation of the stack in our DFT code, 10 runs (244 atoms): 176 to 555 s each on 16 vCPUs (AMD EPYC, Intel Xeon)."]}